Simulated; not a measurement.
{"formula": "Cu2Zn0.5Fe0.5SiS4", "space_group": "Pmn2_1", "property": "random alloy", "of": {"alloy": "Cu2Zn1-xFexSiS4", "x": 0.5}, "method": {"name": "r²SCAN on a special quasirandom cell of 128 atoms, at 0 K and without the entropy of mixing; the gap is HSE06's without spin–orbit coupling, from that cell's highest filled level to its lowest empty one", "program": "The DFT code, and icet 4.0 for the arrangement", "known_error": "In our tests on 44 magnetic insulators of 3d metals, HSE06 missed the measured gap, mostly an edge of absorption, by 0.7 eV on average, and was usually too wide."}, "notes": ["The gap is that of one small arrangement, whose outermost levels may lie on a few atoms, so it can differ in a larger cell.", "In our tests two codes' mixing energies differed by up to 1.3 meV per atom, which here would be 0.04 eV in the interaction parameter.", "Without a U, r²SCAN's gap in a compound with moments on an open d shell can be several times too narrow, or missing.", "r²SCAN can choose the wrong magnetic order for an end member, or give one to a crystal that really has none.", "The distances are means over each shared site's 4 nearest atoms."], "values": {"band_gap_eV": 2.41, "mixing_energy_meV_per_atom": -0.1, "interaction_parameter_eV_per_shared_site": -0.004, "formation_energy_eV_per_atom": -0.625, "net_spin_moment_μB_per_atom": null, "mean_sizes_of_spin_moments_in_atomic_spheres_μB": {"Fe": 3.21}, "density_g_per_cm3": 3.99, "volume_Å3_per_atom": 17.9, "volume_above_vegards_law_percent": 0.0, "mean_nearest_neighbour_distances_Å": {"Zn–S": 2.35, "Fe–S": 2.34}}, "structure": {"cell": {"a": 7.349, "b": 6.376, "c": 6.111}, "sites": [["Cu", "4b", 0.2482, 0.1725, 0], [{"Zn": 0.5, "Fe": 0.5}, "2a", 0, 0.3462, 0.4895], ["Si", "2a", 0, 0.6705, 0.9897], ["S", "2a", 0, 0.3537, 0.8727], ["S", "2a", 0, 0.6796, 0.3413], ["S", "4b", 0.2372, 0.833, 0.8719]], "relaxed_in": "r²SCAN", "starting_structure": "one between the relaxed Cu2ZnSiS4 and Cu2FeSiS4, both begun in the structure of Cu2ZnSiS4, which is a measured one from the Crystallography Open Database"}, "ground_state": {"method": "r²SCAN", "program": "dft", "energy_above_hull_meV_per_atom": 0}, "notes_on_the_results": {"notes": ["The cell's spins were started in the antiferromagnetic order that was found for Cu2FeSiS4. No other start was tried, so a lower state may exist, and a real alloy's spins may be disordered. The mixing energy is taken from each end member's own lowest state, which for Cu2ZnSiS4 has no moments.", "The cell's net moment of 0.13 μB per atom doesn't count as a value, since it depends on how this one arrangement shares the atoms between the two directions of spin.", "The structure is the supercell's average, in Cu2ZnSiS4's symmetry, and the atoms lie up to 0.03 Å from its sites. A learned potential took the relaxation's first steps, and DFT finished it.", "The formation energy is relative to fcc Cu, ferromagnetic bcc Fe, hcp Zn, diamond Si and orthorhombic S₈."]}, "run_times": {"this_property": ["r²SCAN single point, 2 runs (16 atoms): 17 s (150 k-points) and 30 s (36 k-points, spin-polarised) on 4 vCPUs (AMD EPYC).", "r²SCAN relaxation (16 atoms, 36 k-points, 4 steps): 11 s on 4 vCPUs (AMD EPYC).", "r²SCAN single point with band energies (16 atoms, 36 k-points, bands at 72 k-points): 8 s on 16 vCPUs (AMD EPYC).", "r²SCAN single point with band energies (16 atoms, 36 k-points, bands at 4 k-points): 16 s on 4 vCPUs (AMD EPYC).", "The learned potential PET-OMat, first guess at the structure, which DFT may not use (16 atoms): 8 s on 4 vCPUs (Intel Xeon).", "r²SCAN single point, 7 runs (16 atoms): from 21 s (48 k-points, light settings) to 29 s (48 k-points, spin-polarised, light settings) on 4 vCPUs (Intel Xeon), summing to 3.0 min.", "r²SCAN single point, 13 runs (spin-polarised): from 12 s (32 atoms, 24 k-points, light settings) to 11 min (128 atoms, 3×3×3 k-mesh) on 16 vCPUs, summing to 16 min.", "r²SCAN relaxation, 2 runs (spin-polarised): 21 s (16 atoms, 72 k-points, 5 steps) and 8.3 min (128 atoms, 12 k-points, 4 steps) on 16 vCPUs (Intel Xeon).", "r²SCAN single point with band energies, 5 runs (spin-polarised): from 87 s (32 atoms, 75 k-points, bands at 15 k-points) to 31 min (128 atoms, 3×3×3 k-mesh, bands at 37 k-points) on 16 vCPUs (Intel Xeon), summing to 61 min.", "The learned potential PET-OMat, relaxations of the shaken end members, with the choice of their supercell (128 atoms): 57 s on 4 vCPUs (AMD EPYC).", "icet and the learned potential PET-OMat, search for a special quasirandom structure, and its relaxation to start DFT from (128 atoms): 43 s on 4 vCPUs (AMD EPYC).", "HSE06 single point with band energies (128 atoms, 4 k-points, bands at 3 k-points, spin-polarised): 13 min on 32 vCPUs (AMD EPYC).", "Together these used 30 vCPU-hours.", "Its runs, timed or not, include those on its pure end members."]}}